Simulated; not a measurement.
{"formula": "RbTl3Cl4", "space_group": "Cmmm", "property": "Bader charges", "method": {"name": "r²SCAN+rVV10, with Bader's analysis of the density", "program": "our DFT code", "known_error": "In our tests on over 100 crystals, our DFT code's and VASP's mean charges of an element differed by 0.01 e in the median, and by about 0.3 e at most, in perchlorates, where our DFT code's match a calculation with all the electrons."}, "notes": ["A Bader charge is not an oxidation state: in a salt it's usually smaller, and in an alloy it also counts how the atoms share the space.", "Our own script averages the atoms' charges, and gives any maximum of the density on a bond between two like atoms of a non-metal or metalloid to those atoms.", "The values leave out spin–orbit coupling.", "The remaining notes are on the crystal's structure and ground state.", "Without spin–orbit coupling, the gap in r²SCAN+rVV10 of a halide of Tl or Pb is typically about 10% too narrow.", "With spin–orbit coupling a gap in r²SCAN+rVV10 is usually too narrow, so it needn't be nearer the real one than the gap without."], "values": {"mean_charges_e": {"Rb": 0.85, "Tl": 0.73, "Cl": -0.76}, "mean_basin_volumes_Å3": {"Rb": 27.7, "Tl": 32.7, "Cl": 34.2}}, "structure": {"cell": {"a": 9.059, "b": 12.809, "c": 4.532}, "sites": [["Rb", "2a", 0, 0, 0], ["Tl", "2b", 0.5, 0, 0], ["Tl", "4f", 0.25, 0.25, 0.5], ["Cl", "4h", 0.2524, 0, 0.5], ["Cl", "4i", 0, 0.2509, 0]], "relaxed_in": "r²SCAN+rVV10", "starting_structure": "a calculated one from the Alexandria database"}, "ground_state": {"method": "r²SCAN+rVV10", "program": "our DFT code", "energy_above_hull_meV_per_atom": 31, "magnetic_order": "none"}, "run_times": {"this_property": ["Our DFT code, r²SCAN+rVV10 single point with Bader charges (8 atoms, 128 k-points): 28 s on 4 vCPUs (Intel Xeon)."]}}